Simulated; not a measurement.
{"formula": "La12Rh6In", "space_group": "Im-3", "property": "plasma frequency and Fermi velocity", "method": {"name": "r²SCAN", "program": "The DFT code and BoltzTraP2 26.3.1", "known_error": "In our tests on 28 metals, its plasma frequencies missed the measured ones by 13% in the median and were mostly too high, most of all in the magnets Fe and FeSn, at 1.7 and 2.6 times the measured."}, "notes": ["BoltzTraP2 interpolated the bands from 433 irreducible k-points. The sums over the Fermi surface are at 300 K, without spin–orbit coupling. The plasma frequency is Drude's, unscreened. All electrons are taken to have one mean free path λ, which isn't calculated. Correlations that make electrons heavier are left out."], "structure": {"cell": {"a": 10.372}, "sites": [["La", "24g", 0, 0.1839, 0.3109], ["Rh", "12e", 0.1384, 0, 0.5], ["In", "2a", 0, 0, 0]], "relaxed_in": "r²SCAN", "starting_structure": "a calculated one from the Alexandria database"}, "values": {"plasma_frequency_eV": 2.26, "rms_fermi_velocity_1e5_m_per_s": 2.5, "resistivity_times_mean_free_path_1e-16_ohm_m2": 25.7}, "ground_state": {"method": "r²SCAN", "program": "dft", "energy_above_hull_meV_per_atom": 19, "magnetic_order": "none"}, "notes_on_the_results": {"notes": ["On their own k-mesh, these sums have 0.92 states per eV and atom at the Fermi level."]}, "run_times": {"this_property": ["r²SCAN single point with band energies, 9 runs (19 atoms, 5×5×5 k-mesh): from 22 s (bands at 35 k-points) to 2.7 min (bands at 320 k-points) on 16 vCPUs, summing to 12 min.", "BoltzTraP2, band interpolation and Boltzmann transport, 5 runs (19 atoms, 11 bands): from 2 s (18 irreducible k-points) to 7 s (433 irreducible k-points) on 4 vCPUs (AMD EPYC), summing to 18 s.", "Together these used 3.3 vCPU-hours."]}}